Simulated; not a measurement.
{"formula": "LiY2Ti2O5S2", "space_group": "Immm", "property": "plasma frequency and Fermi velocity", "method": {"name": "r²SCAN", "program": "The DFT code and BoltzTraP2 26.3.1", "known_error": "In our tests on 28 metals, its plasma frequencies missed the measured ones by 13% in the median and were mostly too high, most of all in the magnets Fe and FeSn, at 1.7 and 2.6 times the measured."}, "notes": ["BoltzTraP2 interpolated the bands from 554 irreducible k-points. The sums over the Fermi surface are at 300 K, without spin–orbit coupling. The plasma frequency is Drude's, unscreened. All electrons are taken to have one mean free path λ, which isn't calculated. Correlations that make electrons heavier are left out.", "These are the figures of the magnetic order that is given, and can change much with that order.", "The remaining notes are on the crystal's structure and ground state.", "Without a U, r²SCAN can turn an insulating oxide or halide with moments into a metal."], "caution": "Some of these results are doubtful; see the notes after them.", "structure": {"cell": {"a": 3.839, "b": 3.929, "c": 22.213}, "sites": [["Li", "2a", 0, 0, 0], ["Y", "4j", 0.5, 0, 0.1642], ["Ti", "4j", 0.5, 0, 0.415], ["O", "2d", 0.5, 0, 0.5], ["O", "4i", 0, 0, 0.0925], ["O", "4i", 0, 0, 0.3978], ["S", "4j", 0.5, 0, 0.2957]], "relaxed_in": "r²SCAN", "starting_structure": "a measured one from the Crystallography Open Database"}, "values": {"plasma_frequency_eV": 1.95, "rms_fermi_velocity_1e5_m_per_s": 3.82, "resistivity_times_mean_free_path_1e-16_ohm_m2": 50.8, "lowest_plasma_frequency_eV": 0.28, "highest_plasma_frequency_eV": 2.83, "resistivity_times_mean_free_path_along_best_axis_1e-16_ohm_m2": 24.8, "resistivity_times_mean_free_path_along_worst_axis_1e-16_ohm_m2": null, "spin_polarisation_of_current_percent": 61}, "ground_state": {"method": "r²SCAN", "program": "dft", "energy_above_hull_meV_per_atom": 46, "magnetic_order": "ferromagnetic", "kind_of_order_is_decided_in_this_method": false}, "notes_on_the_results": {"notes": ["The plasma frequency is 2.83 eV along b, 1.81 along a and 0.28 along c, with a root mean square of 1.95.", "The resistivity times λ is 24.8 × 10⁻¹⁶ Ω m² along b, 55.2 along a and 1500 along c, with a harmonic mean of 50.8. A product of over 999 isn't given as a value, since it is only rough, and the k-mesh's noise can make it far too low.", "The mean plasma frequency is 1.75 eV for the majority spin and 0.86 eV for the minority spin, which add in squares. In these sums the two spins have 0.09 and 0.05 states per eV and atom, with root-mean-square velocities of 4.19 and 2.93 × 10⁵ m/s. With one relaxation time, the current's spin polarisation is 61%, in favour of the majority spin.", "The remaining notes are on the crystal's structure and ground state.", "The magnetic order is undecided, since the lowest states are too close to rank with confidence. DFT often gives a metal weak moments that the real one lacks, so this one's may not be real.", "The ground state's Fermi level lies about 0.8 eV above a gap of about 1.4 eV, with 1 electron between them for every 12 atoms."]}, "run_times": {"this_property": ["r²SCAN single point with band energies, 5 runs (12 atoms, 800 k-points, spin-polarised): from 20 s (bands at 93 k-points) to 35 s (bands at 554 k-points) on 16 vCPUs (AMD EPYC), summing to 2.4 min.", "BoltzTraP2, band interpolation and Boltzmann transport, 3 runs (12 atoms, 9 bands): from 4 s (93 irreducible k-points) to 5 s (554 irreducible k-points) on 4 vCPUs (AMD EPYC), summing to 13 s.", "Together these used 39 vCPU-minutes."]}}